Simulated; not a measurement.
{"formula": "Ti4CBi2", "space_group": "Pbam", "property": "plasma frequency and Fermi velocity", "method": {"name": "r²SCAN", "program": "The DFT code and BoltzTraP2 26.3.1", "known_error": "In our tests on 28 metals, its plasma frequencies missed the measured ones by 13% in the median and were mostly too high, most of all in the magnets Fe and FeSn, at 1.7 and 2.6 times the measured."}, "notes": ["BoltzTraP2 interpolated the bands from 376 irreducible k-points. The sums over the Fermi surface are at 300 K, without spin–orbit coupling. The plasma frequency is Drude's, unscreened. All electrons are taken to have one mean free path λ, which isn't calculated. Correlations that make electrons heavier are left out.", "These are the figures of the magnetic order that is given, and can change much with that order."], "caution": "The crystal's structure or ground state is in some doubt; see the notes after the results.", "structure": {"cell": {"a": 7.082, "b": 10.497, "c": 3.488}, "sites": [["Ti", "4g", 0.1218, 0.1749, 0], ["Ti", "4h", 0.1665, 0.9387, 0.5], ["C", "2a", 0, 0, 0], ["Bi", "4h", 0.0623, 0.6545, 0.5]], "relaxed_in": "r²SCAN", "starting_structure": "a calculated one from the Alexandria database"}, "values": {"plasma_frequency_eV": 2.61, "rms_fermi_velocity_1e5_m_per_s": 2.66, "resistivity_times_mean_free_path_1e-16_ohm_m2": 21.0, "lowest_plasma_frequency_eV": 1.97, "highest_plasma_frequency_eV": 3.02, "resistivity_times_mean_free_path_along_best_axis_1e-16_ohm_m2": 16.8, "resistivity_times_mean_free_path_along_worst_axis_1e-16_ohm_m2": 34.2, "spin_polarisation_of_current_percent": -10}, "ground_state": {"method": "r²SCAN", "program": "dft", "energy_above_hull_meV_per_atom": 69, "magnetic_order": "ferromagnetic", "kind_of_order_is_decided_in_this_method": false}, "notes_on_the_results": {"notes": ["The plasma frequency is 3.02 eV along c, 2.73 along a and 1.97 along b, with a root mean square of 2.61.", "The resistivity times λ is 16.8 × 10⁻¹⁶ Ω m² along c, 18.5 along a and 34.2 along b, with a harmonic mean of 21.0.", "The mean plasma frequency is 1.75 eV for the majority spin and 1.94 eV for the minority spin, which add in squares. In these sums the two spins have 0.40 and 0.28 states per eV and atom, with root-mean-square velocities of 2.34 and 3.06 × 10⁵ m/s. With one relaxation time, the current's spin polarisation is 10%, in favour of the minority spin.", "The remaining notes are on the crystal's structure and ground state.", "The magnetic order is undecided, since the lowest states are too close to rank with confidence. DFT often gives a metal weak moments that the real one lacks, so this one's may not be real."]}, "run_times": {"this_property": ["r²SCAN single point with band energies, 5 runs (14 atoms, 336 k-points, spin-polarised): from 28 s (bands at 66 k-points) to 3.0 min (bands at 320 k-points) on 16 vCPUs (Intel Xeon), summing to 7.2 min.", "BoltzTraP2, band interpolation and Boltzmann transport, 3 runs (14 atoms): from 3 s (19 bands, 66 irreducible k-points) to 4 s (20 bands, 376 irreducible k-points) on 4 vCPUs (AMD EPYC), summing to 10 s.", "Together these used 1.9 vCPU-hours."]}}